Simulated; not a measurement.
{"formula": "LiSrN", "space_group": "P4_2/mmc", "property": "large polarons", "method": {"name": "r²SCAN, by Fröhlich's model and Feynman's solution of it, from the band masses, the Born charges and the vibrations at Γ", "program": "dft", "known_error": "In our tests on six simple semiconductors and halides, the electrons' coupling lay within 20% of the value that follows from measurements in five (listed by Devreese, arXiv:cond-mat/0004497) and was half of it in CuCl (whose measured phonon we took from memory), and holes, edges of d or f bands and compounds of Pb, Bi or Po weren't tested."}, "notes": ["Masses are in electron masses, at the polar phonons' energy from each band edge, and α is the Fröhlich coupling. The model leaves out short-range forces, which can trap a carrier whatever its α."], "caution": "Some of these results are doubtful; see the notes after them.", "structure": {"cell": {"a": 3.911, "c": 7.059}, "sites": [["Li", "2a", 0, 0, 0], ["Sr", "2f", 0.5, 0.5, 0.25], ["N", "2c", 0, 0.5, 0]], "relaxed_in": "r²SCAN", "starting_structure": "a calculated one from the Materials Project"}, "values": {"electron_frohlich_coupling": 0.743, "electron_polaron_binding_meV": 41, "electron_polaron_mass_m_e": 0.31, "hole_frohlich_coupling": 1.87, "hole_polaron_binding_meV": 104, "hole_polaron_mass_m_e": 2.4, "mean_longitudinal_polar_phonon_meV": 54}, "ground_state": {"method": "r²SCAN", "program": "dft", "energy_above_hull_meV_per_atom": 0, "magnetic_order": "none"}, "notes_on_the_results": {"notes": ["ε∞ is 5.85 and ε₀ is 12.4, and 1/ε∞ − 1/ε₀, as a mean over directions, is 0.0890. The longitudinal polar modes that screen most lie between 39 and 80 meV.", "Electrons, at Γ: the conductivity mass is 0.27, and α uses ⟨√m⟩² = 0.28. Summed over the polar modes, α is 0.74, and with a mean phonon of 54 meV the length √(ħ/2mω) is 15.9 Å. The polaron is bound by 40.8 meV, and its mass is 0.31.", "Holes, at M: the conductivity mass is 1.6, and α uses ⟨√m⟩² = 1.7. Summed over the polar modes, α is 1.87, and with a mean phonon of 54 meV the length √(ħ/2mω) is 6.3 Å. The polaron is bound by 104 meV, and its mass is 2.4. With the band's anisotropy, the coupling is taken to add to the polaron's mass as α = 2.15 would in a round band. By direction and band, the masses run from about 0.84 to 2.8 or more, so one mass stands for them only roughly.", "With so narrow a calculated gap, ε∞ and a light band's mass can be far off, and the polarons' values with them.", "The remaining notes are on the crystal's structure and ground state.", "At its size, the gap in r²SCAN is typically 20 to 40% too narrow, by our tests, and can be under half the real one."]}, "run_times": {"this_property": ["r²SCAN DFPT Γ-point phonons, permittivity and Born charges with their ground state (6 atoms, 192 k-points, further k-points of its own for the field's response): 19 s on 16 vCPUs (AMD EPYC).", "r²SCAN single point with band energies, 2 runs (6 atoms, 192 k-points, bands at 49 k-points): 6 to 7 s each on 4 vCPUs (AMD EPYC).", "Together these used 5.9 vCPU-minutes."]}}